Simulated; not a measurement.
{"formula": "MnRh5Zn4", "space_group": "P4/mmm", "property": "orbital make-up of the electronic states", "method": {"name": "r²SCAN, with Löwdin's projections of the states", "program": "our DFT code", "known_error": "In our tests on 61 crystals, our DFT code and VASP agreed within 0.05 eV on a centre and 1 point on a share nine times in ten, but another choice of orbitals often changes a share by 10 to 60% of itself, and typically moves a centre by 0.1 eV, or by 0.3 for an early metal's d and 0.7 for a metal's p."}, "notes": ["Our DFT code projects the states on free atoms' orbitals, made orthogonal by Löwdin's method, and our own script averages over energy, so counts and shares are approximate.", "A shell's centre is the mean energy of the middle 80% of its filled states, over all its element's atoms, and its marks are the means around their 10% and 90% points. Its count includes its share of the bonds, so a formally empty shell has one too.", "In our tests against measurement (in arXiv:1505.05245 and arXiv:2007.11150), r²SCAN put the d states of Zn and Cd 1.6 to 3.2 eV too high.", "Energies are from the Fermi level, and states are counted down to −12 eV, or −17 for Zn 3d. A shell may have gaps between its marks, so its centre is a mean and needn't be a level. Weight in a distant band can pull a mark far out, and the centre too.", "Densities of states are of both spins, and are converged to about 5%, except beside narrow peaks and in dips. Those at the Fermi level are averaged over about 0.1 eV, so beside a steep edge they take in its tail.", "The rest of the states lies in shells that aren't named, such as most elements' outer s, or in no orbital, as between the atoms. Most metals' empty p shells aren't projected on, so their neighbours' counts and shares take in part of that weight.", "The remaining notes are on the crystal's structure and ground state.", "r²SCAN can give a metal moments that are too large, or that the real one lacks, and can choose the wrong order."], "structure": {"cell": {"a": 2.992, "c": 14.961}, "sites": [["Mn", "1a", 0, 0, 0], ["Rh", "1d", 0.5, 0.5, 0.5], ["Rh", "2h", 0.5, 0.5, 0.1015], ["Rh", "2h", 0.5, 0.5, 0.3008], ["Zn", "2g", 0, 0, 0.2025], ["Zn", "2g", 0, 0, 0.4008]], "relaxed_in": "r²SCAN", "starting_structure": "a calculated one from the Alexandria database"}, "values": {"filled_shells": {"Mn 3d": {"electrons_per_atom": 5.5, "centre_eV": -2.73, "lower_mark_eV": -4.5, "upper_mark_eV": -0.8}, "Rh 4d": {"electrons_per_atom": 8.7, "centre_eV": -2.1, "lower_mark_eV": -4.7, "upper_mark_eV": -0.5}, "Zn 3d": {"electrons_per_atom": 10.0, "centre_eV": -6.74, "lower_mark_eV": -7.1, "upper_mark_eV": -5.8}}, "states_at_the_fermi_level_per_eV_per_atom": 0.54, "mean_states_per_eV_per_atom_in_ranges_from_the_fermi_level": {"−1.5 to 0 eV": 1.31, "−0.3 to 0 eV": 0.77, "0 to 0.3 eV": 0.45, "0 to 1.5 eV": 0.28}, "shares_at_the_fermi_level_percent": {"Rh 4d": 70, "Mn 3d": 9, "Zn 3d": 2, "the rest": 20}, "states_at_the_fermi_level_per_eV_per_atom_of_its_element": {"Mn 3d": 0.47, "Rh 4d": 0.76, "Zn 3d": 0.023}}, "ground_state": {"method": "r²SCAN", "program": "our DFT code", "energy_above_hull_meV_per_atom": 6, "magnetic_order": "antiferromagnetic"}, "notes_on_the_results": {"notes": ["Within 1.5 eV of the Fermi level the density of states, per eV and atom and averaged over about 0.1 eV, is highest (1.70) at −0.55 eV. Within 1.5 eV of the Fermi level it is lowest (0.17) at +1.30 eV."]}, "run_times": {"this_property": ["Our DFT code, r²SCAN single point with density of states (40 atoms, 135 k-points, 640-point k-mesh for the density of states, spin-polarised): 4.9 min on 16 vCPUs (AMD EPYC)."]}}